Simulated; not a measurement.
{"formula": "BaAg2SiTe2Se2", "space_group": "C2", "property": "band gap under pressure", "method": {"name": "r²SCAN+rVV10, from cells of slightly less and more volume with the shape and atoms relaxed, at 0 K", "program": "dft", "known_error": "In our tests of r²SCAN on nine mostly stiff crystals without moments, the gap's dE/d ln V was on average 1.0 eV from the measured one and its dE/dP 7 meV per GPa, though a soft crystal's error per GPa can be many times that."}, "notes": ["The slopes leave out spin–orbit coupling, which can change them.", "The remaining notes are on the crystal's structure and ground state.", "r²SCAN+rVV10 puts Cu's and Ag's filled d levels too high, so such a compound's gap is typically 0.6 to 1.1 eV too narrow, and can close."], "values": {"gap_slope_with_pressure_meV_per_GPa": -43.7, "gap_slope_with_log_volume_eV": 1.29, "least_direct_gap_slope_with_log_volume_eV": 1.29, "hydrostatic_bulk_modulus_GPa": 29.4}, "structure": {"cell": {"a": 11.033, "b": 7.252, "c": 7.375, "beta": 129.48}, "sites": [["Ag", "4c", 0.1809, 0, 0.6712], ["Ba", "2a", 0, 0.0465, 0], ["Si", "2b", 0, 0.4889, 0.5], ["Te", "4c", 0.1448, 0.6968, 0.8532], ["Se", "4c", 0.1678, 0.3163, 0.4889]], "relaxed_in": "r²SCAN+rVV10", "starting_structure": "a calculated one from the Open Quantum Materials Database"}, "ground_state": {"method": "r²SCAN+rVV10", "program": "dft", "energy_above_hull_meV_per_atom": 47, "band_gap_eV": 0.4, "band_gap_with_spin_orbit_eV": 0.41, "magnetic_order": "none"}, "notes_on_the_results": {"notes": ["With 1% less and more volume (steps of 0.01 in ln V), and the shape and atoms relaxed, the pressure changes by +0.31 and −0.28 GPa, which is a bulk modulus of 29.4 GPa. Each 1% of volume changes a by 0.60%, b by 0.00% and c by 0.58%, and the angles too.", "The r²SCAN+rVV10 gap changes by −13 meV when squeezed and by +13 meV when stretched, so dE/d ln V is 1.29 eV and dE/dP is −43.7 meV per GPa.", "The gap stays direct, so the least direct gap has nearly the same slope."]}, "run_times": {"this_property": ["r²SCAN+rVV10 relaxation in a fixed cell, 9 runs (8 atoms, 180 k-points): from 10 s (1 step) to 74 s (6 steps) on 16 vCPUs (Intel Xeon), summing to 4.5 min.", "r²SCAN+rVV10 single point with band energies, 3 runs (8 atoms, 105 k-points, bands at 51 k-points): 11 to 32 s each on 16 vCPUs (Intel Xeon), summing to 59 s.", "Together these used 88 vCPU-minutes."]}}